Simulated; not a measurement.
{"formula": "HfMnGa2", "space_group": "P4/mmm", "property": "Bader charges", "method": {"name": "r²SCAN, with Bader's analysis of the density", "program": "our DFT code", "known_error": "In our tests on over 100 crystals, our DFT code's and VASP's mean charges of an element differed by 0.01 e in the median, and by about 0.3 e at most, in perchlorates, where our DFT code's match a calculation with all the electrons."}, "notes": ["A Bader charge is not an oxidation state: in a salt it's usually smaller, and in an alloy it also counts how the atoms share the space.", "Our own script averages the atoms' charges, and gives any maximum of the density on a bond between two like atoms of a non-metal or metalloid to those atoms.", "Electrons between the atoms, as in an electride, count as an atom's unless the density has a maximum there.", "The values leave out spin–orbit coupling.", "The remaining notes are on the crystal's structure and ground state.", "r²SCAN can give a metal moments that are too large, or that the real one lacks, and can choose the wrong order."], "caution": "The crystal's structure or ground state is in some doubt; see the notes after the results.", "structure": {"cell": {"a": 4.085, "c": 3.931}, "sites": [["Hf", "1a", 0, 0, 0], ["Mn", "1c", 0.5, 0.5, 0], ["Ga", "2e", 0, 0.5, 0.5]], "relaxed_in": "r²SCAN", "starting_structure": "a calculated one from the Alexandria database"}, "values": {"mean_charges_e": {"Hf": 1.22, "Mn": 0.12, "Ga": -0.67}, "mean_basin_volumes_Å3": {"Hf": 14.9, "Mn": 14.5, "Ga": 18.1}}, "ground_state": {"method": "r²SCAN", "program": "our DFT code", "energy_above_hull_meV_per_atom": 51, "magnetic_order": "antiferromagnetic"}, "notes_on_the_results": {"notes": ["The remaining notes are on the crystal's structure and ground state.", "Another structure of this formula, one from the Materials Project in space group Pnma, lies 51 meV per atom below the crystal.", "In its magnetic order, a distortion strains the crystal by up to 0.3%, which is averaged out in the structure that is given."]}, "run_times": {"this_property": ["Our DFT code, r²SCAN single point with Bader charges (8 atoms, 1,728 k-points, spin-polarised): 41 s on 16 vCPUs (AMD EPYC)."]}}